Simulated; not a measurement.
{"material": "Fd-3m Ti₂C(110) on I4/mmm ZrH₂(101)", "family": "joints between two conductors", "design": {"substrate": "ZrH2", "film": "Ti2C", "fit": 1}, "method": "One abrupt interface between two stoichiometric slabs in vacuum, at 0 K, with the film strained to the substrate. Indices are on the axes of each space group's standard setting. Each crystal was relaxed beforehand in r²SCAN+rVV10 in VASP. The learned potential PET-MAD ranked its faces and endings, and with D3 chose the arrangement, and but for magnetic metals and some other magnets set the film's thinning and inner displacements and each slab's far face, which DFT holds as they are. r²SCAN+rVV10 in our DFT code (PAW, 480 eV, dipole correction) relaxed up to 6 Å on each side of the interface, and the same atoms of each slab alone, for up to three pairs of endings. The values are those of the pair with the highest work of separation less the cost of its two cuts, which is the potential's less what the bare slabs gain in DFT.", "check_against_measurements": {"summary": "The works were compared with published values for 30 pairs. The 6 pairs of solid elements, whose values rest on estimated surface energies, were 0.27 J/m² off (root mean square), but the 24 of a metal on a carbide, nitride or boride, mostly measured as liquid drops and then raised by 28% (the median by which the solid metals' calculated surface energies exceed their liquids' measured surface tensions), were 1.3 J/m² too high on average, and their differences hardly beat predicting none (1.15 against 1.26 J/m²). The work functions of 41 faces, nearly all of elements, were 0.31 eV off, and 0.11 eV too low on average. Works between other compounds, and the distance, are unchecked. About a fifth of the library was added after this comparison: most of its magnets, ordered alloys and semimetals, every crystal of over 24 atoms, and those with Pr, Nd or a noble gas.", "properties": {"work of separation": {"bar": "missed, with an error in a change of 1.18 J/m², against a bar of 0.45 and 1.44 for predicting no change", "least_change_taken_as_resolved": "1.45 J/m²"}, "contact potential": {"bar": "missed, with an error in a change of 0.41 eV, against a bar of 0.30 and 0.82 for predicting no change", "least_change_taken_as_resolved": "0.45 eV"}}}, "warnings": ["Nothing tests how far the two crystals would react in time, or whether this interface could be grown. Other faces, endings or oxygen contents can give very different values."], "caution": "Some of these results are doubtful; see the notes after them.", "substrate": {"formula": "ZrH2", "space_group": "I4/mmm", "lattice_lengths_A": [3.508, 3.508, 4.443], "face": "(101)", "cells_in_the_ending": 1, "outer_planes_before_relaxing": "H, Zr at 0.7 Å, H at 1.4 Å, H at 2.8 Å", "on_the_relaxed_bare_face": "each element's outermost atom lies at a depth of 0.0 Å for H and 0.9 Å for Zr", "bare_work_function_eV": 3.81}, "film": {"formula": "Ti2C", "space_group": "Fd-3m", "lattice_lengths_A": [8.612, 8.612, 8.612], "face": "(110)", "cells_in_the_ending": 1, "outer_planes_before_relaxing": "Ti₂C₂, Ti₄C₂ at 1.5 Å, Ti₄C₂ at 3.0 Å (the cut goes through a plane of Ti₄C₂, and leaves it partly filled, with Ti₂C₂)", "on_the_relaxed_bare_face": "each element's outermost atom lies at a depth of 0.0 Å for C and 0.1 Å for Ti", "note": "The lattice lengths are the unstrained crystal's, and the bare levels the strained film's.", "bare_work_function_eV": 4.01}, "fit": "2 cells of Ti₂C(110) on 11 of ZrH₂(101), with [001] along [31-3], in 109.2 Å² and 228 atoms; the film is strained by +3.9% and +0.3% in the plane and −0.7% along its normal", "values": {"work_of_separation_J_per_m2": 2.93, "shortest_distance_across_A": 1.85, "contact_potential_eV": 0.2}, "standard_errors": {}, "definitions": {"work_of_separation_J_per_m2": "The energy to part the interface into two relaxed slabs, with the film still strained.", "shortest_distance_across_A": "The shortest distance between an atom of the substrate and one of the film.", "contact_potential_eV": "The film's work function less the substrate's, on the bare faces that join."}, "search": ["the learned potential PET-MAD, with D3's dispersion, relaxed 32 placings of 3 pairs of endings, and has a work of separation of 3.01 J/m² for this one", "ZrH₂ ends, before relaxing and in one cell of its face, in H, Zr at 0.7 Å, H at 1.4 Å, H at 2.8 Å", "Ti₂C ends, before relaxing and in one cell of its face, in Ti₂C₂, Ti₄C₂ at 1.5 Å, Ti₄C₂ at 3.0 Å (the cut goes through a plane of Ti₄C₂, and leaves it partly filled, with Ti₂C₂)"], "other_endings": ["in the same DFT with Ti₂C ending in Ti₂C, Ti₄C₂ at 1.5 Å, Ti₄C₂ at 3.0 Å (the cut goes through a plane of Ti₄C₂, and leaves it partly filled, with Ti₂C), which ranks 0.34 J/m² behind: contact potential −0.01 eV and work of separation 2.61 J/m², with a bare work function of 3.80 eV for Ti₂C and Ti–H nearest across (its joined cell's furthest atom, of H, moved 2.19 Å; less sure, for a rearranged joined cell)", "in the same DFT with Ti₂C ending in Ti₂, Ti₄C₂ at 1.5 Å, Ti₄C₂ at 3.0 Å (the cut goes through a plane of Ti₄C₂, and leaves it partly filled, with Ti₂), which ranks 0.47 J/m² behind: contact potential −0.21 eV and work of separation 2.47 J/m², with a bare work function of 3.60 eV for Ti₂C and Ti–H nearest across (its joined cell's furthest atom, of Zr, moved 0.78 Å)"], "bonding": "shortest distance across 1.85 Å (Ti–H, the film's atom first); contacts within 1.17 times their covalent radii and 0.7 Å of both atoms' shortest: Ti–H 11.9 per nm² at 1.85–2.22 Å, C–Zr 11.0 per nm² at 2.19–2.78 Å, Ti–Zr 0.9 per nm² at 2.84 Å", "structure": {"cell_A": [[-8.142, 2.982, 0.0], [-4.061, -11.928, 0.0], [0.0, 0.0, 35.84]], "symbols": "H Zr H H Zr H H Zr H H Zr H H Zr H H Zr H H Zr H H Zr H H Zr H H Zr H H Zr H H Zr H H Zr H H Zr H H Zr H H Zr H H Zr H H Zr H H Zr H H Zr H H Zr H H Zr H H Zr H H Zr H H Zr H H Zr H H Zr H H Zr H H Zr H H Zr H H Zr H H Zr H H Zr H H Zr H H Zr H H Zr H H Zr H H Zr H H Zr H H Zr H H Zr H H Zr H H Zr H H Zr H Ti Ti Ti Ti Ti Ti C C Ti Ti C C Ti Ti Ti Ti Ti Ti C C Ti Ti C C Ti Ti Ti Ti Ti Ti C C Ti Ti C C Ti Ti Ti Ti Ti Ti C C Ti Ti C C Ti Ti Ti Ti Ti Ti C C Ti Ti C C Ti Ti Ti Ti Ti Ti C C Ti Ti C C Ti Ti Ti Ti Ti Ti C C Ti Ti C C Ti Ti Ti Ti Ti Ti C C Ti Ti C C", "substrate_atoms": 132, "positions_from_the_learned_potential_A": [[-7.94, -7.46, 6.53], [-9.58, -6.45, 7.39], [-6.44, -8.39, 8.05], [-9.8, -6.31, 9.42], [-6.66, -8.26, 10.18], [-8.33, -7.22, 10.86], [-6.82, -8.15, 12.24], [-8.43, -7.15, 13.02], [-10.09, -6.15, 13.68], [-8.42, -7.15, 15.17], [-8.86, -9.06, 15.91], [-6.12, -7.62, 17.03], [-9.43, -4.48, 6.53], [-2.92, -6.45, 7.39], [-7.93, -5.41, 8.05], [-3.14, -6.31, 9.42], [-8.15, -5.27, 10.18], [-9.81, -4.24, 10.86], [-8.22, -5.22, 12.27], [-9.86, -4.2, 12.92], [-3.4, -6.12, 13.47], [-9.75, -4.3, 14.95], [-10.15, -6.14, 15.85], [-8.3, -5.23, 16.35], [-4.61, -7.46, 6.53], [-6.25, -6.45, 7.39], [-3.11, -8.39, 8.05], [-6.47, -6.31, 9.42], [-3.33, -8.26, 10.18], [-5.0, -7.22, 10.86], [-3.46, -8.18, 12.25], [-5.14, -7.11, 12.89], [-6.74, -6.09, 13.76], [-5.11, -7.03, 14.91], [-5.56, -9.02, 15.51], [-3.83, -8.11, 16.01], [-6.1, -4.48, 6.53], [-7.73, -3.47, 7.39], [-4.6, -5.41, 8.05], [-7.95, -3.33, 9.42], [-4.82, -5.27, 10.18], [-6.48, -4.24, 10.86], [-4.93, -5.16, 12.24], [-6.59, -4.15, 12.98], [-8.22, -3.14, 13.56], [-6.63, -4.06, 15.02], [-6.48, -5.91, 16.0], [-4.63, -5.01, 16.04], [-7.58, -1.49, 6.53], [-9.21, -0.49, 7.39], [-6.08, -2.43, 8.05], [-1.29, -3.33, 9.42], [-6.3, -2.29, 10.18], [-7.96, -1.26, 10.86], [-6.44, -2.22, 12.25], [-8.07, -1.19, 12.93], [-1.56, -3.13, 13.61], [-8.14, -1.57, 16.35], [-8.14, -3.45, 17.27], [-6.15, -2.01, 17.18], [-2.77, -4.48, 6.53], [-4.4, -3.47, 7.39], [-9.41, -2.43, 8.05], [-4.62, -3.33, 9.42], [-9.63, -2.29, 10.18], [-3.15, -4.24, 10.86], [-9.75, -2.22, 12.23], [-3.25, -4.14, 12.89], [-4.89, -3.12, 13.62], [-3.23, -4.14, 14.9], [-3.19, -6.2, 15.46], [-2.16, -4.98, 16.76], [-4.25, -1.49, 6.53], [-5.88, -0.49, 7.39], [-2.75, -2.43, 8.05], [-6.11, -0.35, 9.42], [-2.97, -2.29, 10.18], [-4.63, -1.26, 10.86], [-3.13, -2.18, 12.25], [-4.83, -1.15, 12.94], [-6.43, -0.15, 13.54], [-5.03, -1.01, 15.03], [-5.01, -2.98, 15.72], [-3.24, -1.96, 16.07], [-5.73, 1.49, 6.53], [-7.36, 2.5, 7.39], [-4.23, 0.55, 8.05], [-7.59, 2.63, 9.42], [-4.45, 0.69, 10.18], [-6.11, 1.72, 10.86], [-4.65, 0.79, 12.24], [-6.29, 1.81, 12.98], [-7.95, 2.82, 13.72], [-6.31, 1.88, 15.08], [-6.78, -0.18, 17.08], [-4.99, 0.74, 16.9], [-0.92, -1.49, 6.53], [-2.55, -0.49, 7.39], [-7.56, 0.55, 8.05], [-2.78, -0.35, 9.42], [-7.78, 0.69, 10.18], [-1.3, -1.26, 10.86], [-7.95, 0.8, 12.26], [-1.48, -1.15, 12.92], [-3.14, -0.14, 13.62], [-1.57, -1.17, 14.96], [-1.51, -3.28, 15.69], [-7.78, 0.35, 15.3], [-6.46, -10.44, 6.53], [-8.09, -9.43, 7.39], [-4.96, -11.38, 8.05], [-8.32, -9.29, 9.42], [-5.18, -11.24, 10.18], [-6.84, -10.21, 10.86], [-5.34, -11.12, 12.25], [-7.06, -10.1, 12.89], [-8.69, -9.07, 13.73], [-7.25, -9.97, 14.86], [-3.39, 0.11, 15.67], [-5.52, -11.07, 16.01], [-11.27, -7.46, 6.53], [-4.76, -9.43, 7.39], [-9.77, -8.39, 8.05], [-4.99, -9.29, 9.42], [-9.99, -8.26, 10.18], [-3.51, -10.21, 10.86], [-10.11, -8.16, 12.27], [-3.64, -10.13, 12.93], [-5.31, -9.11, 13.5], [-3.78, -10.12, 15.0], [-8.04, 2.61, 15.85], [-10.53, -8.05, 16.64], [-7.66, -3.1, 29.31], [-6.73, -0.11, 29.31], [-5.27, -2.38, 27.97], [-9.13, -0.81, 27.97], [-4.21, 0.77, 27.98], [-8.17, 1.99, 27.98], [-6.19, 1.38, 27.98], [-7.21, -1.6, 27.96], [-6.74, -0.08, 26.52], [-7.67, -3.11, 26.52], [-5.66, -3.84, 26.54], [-8.75, 0.64, 26.54], [-2.59, -1.61, 26.45], [-3.68, -4.56, 26.45], [-8.31, 2.06, 25.03], [-4.07, 0.71, 25.03], [-9.27, -0.71, 25.02], [-5.13, -2.48, 25.02], [-3.13, -3.09, 25.02], [-2.12, -0.1, 25.01], [-3.68, -4.56, 23.59], [-2.58, -1.61, 23.59], [-8.73, 0.64, 23.52], [-7.71, -9.8, 23.52], [-9.7, -9.07, 23.44], [-6.74, -0.09, 23.44], [-5.28, -2.4, 22.01], [-9.15, -0.79, 22.02], [-4.18, 0.81, 21.95], [-8.19, 1.99, 22.01], [-6.18, 1.39, 21.99], [-7.21, -1.59, 22.01], [-6.73, -0.09, 20.55], [-9.7, -9.03, 20.55], [-7.74, -9.74, 20.37], [-8.75, 0.62, 20.53], [-2.64, -1.63, 20.54], [-5.74, -10.5, 20.52], [-8.32, 2.04, 19.07], [-4.06, 0.8, 18.78], [-9.31, -0.68, 19.01], [-5.3, -2.56, 18.91], [-3.22, -3.09, 19.11], [-2.16, -0.12, 19.17], [-5.5, -10.66, 17.82], [-2.61, -1.62, 17.78], [-8.76, 0.79, 17.48], [-7.26, -9.85, 17.23], [-9.69, -9.06, 29.31], [-8.76, -6.07, 29.31], [-7.3, -8.35, 27.97], [-11.16, -6.77, 27.97], [-6.24, -5.19, 27.98], [-10.2, -3.97, 27.98], [-8.22, -4.58, 27.98], [-9.24, -7.56, 27.96], [-8.77, -6.05, 26.52], [-9.7, -9.07, 26.52], [-7.69, -9.8, 26.54], [-10.78, -5.32, 26.54], [-4.62, -7.57, 26.45], [-5.71, -10.53, 26.45], [-10.34, -3.9, 25.03], [-6.1, -5.25, 25.03], [-11.3, -6.68, 25.02], [-7.16, -8.44, 25.02], [-5.16, -9.05, 25.02], [-4.15, -6.07, 25.01], [-5.71, -10.53, 23.59], [-4.61, -7.58, 23.59], [-10.76, -5.32, 23.52], [-5.67, -3.83, 23.52], [-7.67, -3.1, 23.44], [-8.77, -6.05, 23.44], [-7.28, -8.37, 21.95], [-11.16, -6.76, 22.01], [-6.24, -5.19, 22.04], [-10.22, -3.96, 22.08], [-8.23, -4.57, 22.03], [-9.22, -7.56, 22.01], [-8.76, -6.02, 20.59], [-7.7, -3.1, 20.59], [-5.73, -3.83, 20.53], [-10.73, -5.31, 20.57], [-4.59, -7.61, 20.56], [-3.74, -4.51, 20.56], [-10.32, -3.73, 19.28], [-6.14, -5.36, 19.16], [-11.13, -6.61, 18.98], [-7.0, -8.46, 18.77], [-5.02, -9.08, 19.1], [-4.17, -6.07, 19.19], [-3.84, -4.62, 17.74], [-4.36, -7.6, 17.76], [-10.3, -4.88, 17.65], [-5.95, -4.16, 17.54]], "relaxed_positions_A": [[-7.94, -7.46, 6.53], [-9.58, -6.45, 7.39], [-6.44, -8.39, 8.05], [-9.8, -6.31, 9.42], [-6.66, -8.26, 10.18], [-8.33, -7.22, 10.86], [-6.82, -8.12, 12.23], [-8.44, -7.14, 13.08], [-10.11, -6.14, 13.69], [-8.47, -7.14, 15.19], [-8.91, -9.07, 15.98], [-6.16, -7.44, 17.12], [-9.43, -4.48, 6.53], [-2.92, -6.45, 7.39], [-7.93, -5.41, 8.05], [-3.14, -6.31, 9.42], [-8.15, -5.27, 10.18], [-9.81, -4.24, 10.86], [-8.24, -5.21, 12.28], [-9.91, -4.19, 12.95], [-3.42, -6.09, 13.48], [-9.69, -4.27, 14.97], [-10.17, -6.07, 15.87], [-8.31, -5.3, 16.44], [-4.61, -7.46, 6.53], [-6.25, -6.45, 7.39], [-3.11, -8.39, 8.05], [-6.47, -6.31, 9.42], [-3.33, -8.26, 10.18], [-5.0, -7.22, 10.86], [-3.48, -8.16, 12.23], [-5.18, -7.07, 12.9], [-6.76, -6.04, 13.78], [-5.1, -6.94, 14.91], [-5.62, -8.88, 15.52], [-3.87, -8.04, 16.04], [-6.1, -4.48, 6.53], [-7.73, -3.47, 7.39], [-4.6, -5.41, 8.05], [-7.95, -3.33, 9.42], [-4.82, -5.27, 10.18], [-6.48, -4.24, 10.86], [-4.94, -5.13, 12.24], [-6.6, -4.12, 12.98], [-8.25, -3.16, 13.6], [-6.64, -3.97, 14.99], [-6.43, -5.75, 16.0], [-4.58, -4.94, 16.07], [-7.58, -1.49, 6.53], [-9.21, -0.49, 7.39], [-6.08, -2.43, 8.05], [-1.29, -3.33, 9.42], [-6.3, -2.29, 10.18], [-7.96, -1.26, 10.86], [-6.45, -2.2, 12.25], [-8.07, -1.19, 13.06], [-1.58, -3.08, 13.55], [-7.19, -1.54, 19.16], [-8.28, -3.51, 17.31], [-5.46, -1.55, 17.18], [-2.77, -4.48, 6.53], [-4.4, -3.47, 7.39], [-9.41, -2.43, 8.05], [-4.62, -3.33, 9.42], [-9.63, -2.29, 10.18], [-3.15, -4.24, 10.86], [-9.74, -2.21, 12.24], [-3.25, -4.1, 12.87], [-4.91, -3.09, 13.61], [-3.26, -4.08, 14.87], [-3.13, -6.14, 15.49], [-1.85, -4.95, 16.74], [-4.25, -1.49, 6.53], [-5.88, -0.49, 7.39], [-2.75, -2.43, 8.05], [-6.11, -0.35, 9.42], [-2.97, -2.29, 10.18], [-4.63, -1.26, 10.86], [-3.13, -2.15, 12.23], [-4.86, -1.11, 12.94], [-6.45, -0.13, 13.62], [-5.03, -0.92, 15.06], [-5.03, -2.93, 15.72], [-3.23, -1.9, 16.07], [-5.73, 1.49, 6.53], [-7.36, 2.5, 7.39], [-4.23, 0.55, 8.05], [-7.59, 2.63, 9.42], [-4.45, 0.69, 10.18], [-6.11, 1.72, 10.86], [-4.66, 0.82, 12.24], [-6.33, 1.81, 13.03], [-7.95, 2.86, 13.7], [-6.41, 1.69, 15.25], [-6.66, -0.01, 16.62], [-4.9, 0.87, 16.79], [-0.92, -1.49, 6.53], [-2.55, -0.49, 7.39], [-7.56, 0.55, 8.05], [-2.78, -0.35, 9.42], [-7.78, 0.69, 10.18], [-1.3, -1.26, 10.86], [-7.96, 0.78, 12.27], [-1.48, -1.12, 12.92], [-3.15, -0.11, 13.57], [-1.59, -1.1, 14.93], [-1.57, -3.15, 15.6], [-7.94, -1.1, 15.22], [-6.46, -10.44, 6.53], [-8.09, -9.43, 7.39], [-4.96, -11.38, 8.05], [-8.32, -9.29, 9.42], [-5.18, -11.24, 10.18], [-6.84, -10.21, 10.86], [-5.36, -11.09, 12.24], [-7.09, -10.04, 12.92], [-8.75, -9.08, 13.77], [-7.28, -9.89, 14.86], [-3.29, 0.17, 15.63], [-5.53, -10.92, 15.98], [-11.27, -7.46, 6.53], [-4.76, -9.43, 7.39], [-9.77, -8.39, 8.05], [-4.99, -9.29, 9.42], [-9.99, -8.26, 10.18], [-3.51, -10.21, 10.86], [-10.12, -8.16, 12.28], [-3.66, -10.1, 12.95], [-5.33, -9.06, 13.5], [-3.82, -10.03, 14.99], [-8.09, 2.78, 15.84], [-10.53, -7.99, 16.62], [-7.58, -3.02, 29.33], [-6.65, -0.03, 29.33], [-5.19, -2.3, 27.98], [-9.05, -0.73, 27.98], [-4.12, 0.85, 27.99], [-8.09, 2.07, 28.0], [-6.11, 1.46, 28.0], [-7.12, -1.52, 27.98], [-6.65, -0.0, 26.54], [-7.58, -3.03, 26.54], [-5.57, -3.76, 26.55], [-8.66, 0.72, 26.55], [-2.5, -1.53, 26.47], [-3.6, -4.48, 26.47], [-8.23, 2.14, 25.04], [-3.98, 0.79, 25.04], [-9.19, -0.63, 25.04], [-5.05, -2.4, 25.04], [-3.05, -3.01, 25.03], [-2.03, -0.02, 25.03], [-3.6, -4.48, 23.61], [-2.5, -1.53, 23.61], [-8.65, 0.72, 23.53], [-7.62, -9.72, 23.53], [-9.62, -8.99, 23.46], [-6.65, -0.01, 23.46], [-5.19, -2.32, 22.02], [-9.07, -0.71, 22.02], [-4.09, 0.88, 21.97], [-8.1, 2.05, 22.0], [-6.09, 1.46, 22.0], [-7.13, -1.51, 22.04], [-6.64, -0.04, 20.57], [-9.61, -8.97, 20.57], [-7.64, -9.68, 20.38], [-8.63, 0.68, 20.47], [-2.49, -1.56, 20.49], [-5.63, -10.42, 20.51], [-8.15, 2.09, 18.99], [-3.94, 0.88, 18.8], [-9.14, -0.64, 18.91], [-5.24, -2.45, 18.89], [-3.11, -3.0, 19.08], [-2.0, -0.04, 19.16], [-5.4, -10.55, 17.79], [-2.47, -1.52, 17.74], [-8.6, 0.85, 17.3], [-7.2, -9.77, 17.22], [-9.61, -8.98, 29.33], [-8.68, -5.99, 29.33], [-7.22, -8.27, 27.98], [-11.08, -6.69, 27.98], [-6.15, -5.11, 27.99], [-10.12, -3.89, 28.0], [-8.14, -4.5, 28.0], [-9.15, -7.48, 27.98], [-8.68, -5.97, 26.54], [-9.61, -8.99, 26.54], [-7.6, -9.72, 26.55], [-10.69, -5.24, 26.55], [-4.53, -7.49, 26.47], [-5.63, -10.45, 26.47], [-10.26, -3.82, 25.04], [-6.01, -5.17, 25.04], [-11.22, -6.6, 25.04], [-7.08, -8.36, 25.04], [-5.08, -8.97, 25.03], [-4.06, -5.99, 25.03], [-5.63, -10.44, 23.61], [-4.53, -7.5, 23.61], [-10.68, -5.24, 23.53], [-5.59, -3.75, 23.53], [-7.59, -3.02, 23.46], [-8.68, -5.97, 23.46], [-7.21, -8.3, 21.97], [-11.08, -6.67, 22.02], [-6.15, -5.1, 22.05], [-10.13, -3.87, 22.1], [-8.15, -4.49, 22.06], [-9.14, -7.48, 22.02], [-8.68, -5.93, 20.62], [-7.63, -3.0, 20.6], [-5.66, -3.73, 20.53], [-10.66, -5.22, 20.57], [-4.54, -7.53, 20.57], [-3.66, -4.4, 20.53], [-10.29, -3.63, 19.3], [-6.11, -5.24, 19.15], [-11.04, -6.49, 18.95], [-6.96, -8.39, 18.78], [-4.95, -8.98, 19.11], [-4.14, -5.97, 19.23], [-3.79, -4.52, 17.74], [-4.36, -7.47, 17.77], [-10.35, -4.71, 17.59], [-5.96, -4.01, 17.53]], "largest_force_eV_per_A": 0.041}, "notes_on_the_results": {"warnings": ["The joined cell has rearranged, moving an atom of H in ZrH₂ by 4.4 Å, and another search could end elsewhere.", "The crystals have begun to react or mix, and the values include that. These atoms have lost at least half of their shortest bonds to their own crystal, and are bonded to the other: 1 H of ZrH₂ (from Zr to Ti) and 1 Zr of ZrH₂ (from H to C)."]}, "run_times": ["structure search with the learned potential PET-MAD and D3 (228 atoms): 576 s on 16 vCPUs (AMD EPYC).", "r²SCAN+rVV10 relaxation of a slab in our DFT code, 8 runs (96 to 228 atoms): 108 to 3,149 s each on 16 vCPUs (AMD EPYC, Intel Xeon).", "r²SCAN+rVV10 single point of a slab in our DFT code, 3 runs (228 atoms): 189 to 284 s each on 60 vCPUs (Intel Xeon).", "r²SCAN+rVV10 single point of a slab in our DFT code, 4 runs (96 to 132 atoms): 91 to 188 s each on 16 vCPUs (AMD EPYC)."]}